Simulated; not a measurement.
{"formula": "Mg2HfO4", "space_group": "C2/m", "property": "orbital make-up of the electronic states", "method": {"name": "r²SCAN, with Löwdin's projections of the states", "program": "our DFT code", "known_error": "In our tests on 61 crystals, our DFT code and VASP agreed within 0.05 eV on a centre and 1 point on a share nine times in ten, but another choice of orbitals often changes a share by 10 to 60% of itself, and typically moves a centre by 0.1 eV, or by 0.3 for an early metal's d and 0.7 for a metal's p."}, "notes": ["Our DFT code projects the states on free atoms' orbitals, made orthogonal by Löwdin's method, and our own script averages over energy, so counts and shares are approximate.", "A shell's centre is the mean energy of the middle 80% of its filled states, over all its element's atoms, and its marks are the means around their 10% and 90% points. Its count includes its share of the bonds, so a formally empty shell has one too.", "What a shell has below the lowest energy that is counted, as in the 2s bands of N, O and F, is left out, so its count can be short.", "Energies are from the valence-band top, and states are counted down to −12 eV. A shell may have gaps between its marks, so its centre is a mean and needn't be a level. Weight in a distant band can pull a mark far out, and the centre too.", "The shares of the highest filled and the lowest empty state are means over any states that are degenerate with them. Those within 0.3 eV can differ, since a flatter band nearby can outweigh that state.", "These states are calculated without spin–orbit coupling, which would split Hf 5d.", "The remaining notes are on the crystal's structure and ground state.", "The gap in r²SCAN is typically 20 to 30% too narrow, by our tests."], "caution": "Some of these results are doubtful; see the notes after them.", "structure": {"cell": {"a": 10.979, "b": 3.302, "c": 5.133, "beta": 106.39}, "sites": [["Mg", "4i", 0.3538, 0, 0.4777], ["Hf", "2a", 0, 0, 0], ["O", "4i", 0.1628, 0, 0.3217], ["O", "4i", 0.4478, 0, 0.2057]], "relaxed_in": "r²SCAN", "starting_structure": "a calculated one from the Alexandria database"}, "values": {"filled_shells": {"Hf 5d": {"electrons_per_atom": 1.7, "centre_eV": -3.0, "lower_mark_eV": -4.1, "upper_mark_eV": -1.6}, "O 2p": {"electrons_per_atom": 5.2, "centre_eV": -1.91, "lower_mark_eV": -3.7, "upper_mark_eV": -0.5}}, "shares_within_0.3_eV_of_the_valence_band_top_percent": {"O 2p": 97, "the rest": 2}, "shares_within_0.3_eV_of_the_conduction_band_bottom_percent": {"Hf 5d": 34, "O 2p": 9, "the rest": 57}, "shares_of_the_highest_filled_state_percent": {"O 2p": 98, "the rest": 2}, "shares_of_the_lowest_empty_state_percent": {"Hf 5d": 27, "O 2p": 6, "the rest": 66}}, "ground_state": {"method": "r²SCAN", "program": "our DFT code", "energy_above_hull_meV_per_atom": 90, "magnetic_order": "none"}, "notes_on_the_results": {"notes": ["The rest of the states lies in shells that aren't named, such as most elements' outer s, or in no orbital, as between the atoms. At the conduction-band bottom it is so large that the named shells are a poor description. Most metals' empty p shells aren't projected on, so their neighbours' counts and shares take in part of that weight."]}, "run_times": {"this_property": ["Our DFT code, r²SCAN single point with density of states (7 atoms, 320 k-points, 3,564-point k-mesh for the density of states): 12 s on 16 vCPUs (AMD EPYC)."]}}